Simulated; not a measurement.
{"formula": "Ag2ZnI4", "space_group": "Pmn2_1", "property": "refractive index and optical absorption", "method": {"name": "r²SCAN with spin–orbit coupling, by independent particles, with the shift that would give HSE06's gap without the coupling, and without excitons, local fields or phonons", "program": "dft", "known_error": "In our tests it missed 15 measured gaps of compounds of Tl, Pb or Bi by 0.4 eV on average, mostly too low, and eight refractive indices were 4% too high."}, "notes": ["Each transition is smeared by 0.1 eV, which limits how well an onset is placed.", "The onsets share the error of HSE06's gap. In our tests on 80 compounds of Cu or Ag, HSE06 missed the measured gap by 0.35 eV on average, and was usually too narrow.", "The remaining notes are on the crystal's structure and ground state.", "r²SCAN+rVV10 puts Cu's and Ag's filled d levels too high, so such a compound's gap is typically 1 to 2 eV too narrow, and can close.", "With spin–orbit coupling a gap in r²SCAN+rVV10 is usually too narrow, so it needn't be nearer the real one than the gap without."], "values": {"refractive_index_at_long_wavelengths": 2.13, "electronic_permittivity": 4.55, "refractive_index_at_589_nm": 2.23, "refractive_index_at_589_nm_by_polarisation": {"along a": 2.21, "along b": 2.23, "along c": 2.25}, "birefringence_at_long_wavelengths": 0.034, "birefringence_at_589_nm": 0.041, "abbe_number": 15, "onset_of_direct_absorption_at_1_per_μm_eV": 3.04, "onset_above_band_gap_eV": 0.07, "onset_of_direct_absorption_at_10_per_μm_eV": 4.19, "direct_absorption_at_589_nm_per_μm": 0, "efficiency_of_an_ideal_solar_cell_0.5_μm_thick_by_direct_absorption_percent": 4.2}, "structure": {"cell": {"a": 8.817, "b": 7.617, "c": 7.245}, "sites": [["Ag", "4b", 0.2451, 0.1829, 0], ["Zn", "2a", 0, 0.6758, 0.0072], ["I", "2a", 0, 0.3639, 0.1619], ["I", "2a", 0, 0.6407, 0.6486], ["I", "4b", 0.2525, 0.8264, 0.1117]], "relaxed_in": "r²SCAN+rVV10", "starting_structure": "a calculated one from the Materials Project"}, "ground_state": {"method": "r²SCAN+rVV10", "program": "dft", "energy_above_hull_meV_per_atom": 7, "magnetic_order": "none"}, "notes_on_the_results": {"notes": ["Every transition is moved up by 0.62 eV, which without the coupling would make the least direct gap 3.20 eV, as in HSE06. The coupling narrows r²SCAN's least direct gap by 0.24 eV, to 2.35 eV, which the shift makes 2.96 eV. It narrows r²SCAN's band gap by 0.24 eV, and the same change turns the 3.20 eV in HSE06 into 2.96 eV.", "The polarisations' onsets lie close together: their spread, from where one reaches 1 per μm to where all do, is 0.05 eV.", "Up to 10 eV, the mean ε₂, smoothed, has peaks of 5.4 at 5.7 eV and 6.8 at 7.8 eV.", "Sunlight (AM1.5G) offers 2.1 mA/cm² above the band gap of 2.96 eV, of which a film 500 nm thick on a mirror, with no reflection at its front, absorbs 1.7. With only the radiative loss of a perfect absorber with that gap, a film's efficiency would be 4.2%.", "Without the coupling, by the same functional and shift, absorption would reach 1 per μm at 3.27 eV, which is 0.07 eV above its band gap of 3.20 eV; the spread between polarisations would be 0.09 eV; the index at 589 nm would be 2.21; the Abbe number would be 16.6; a film's efficiency would be 2.4%."]}, "run_times": {"this_property": ["r²SCAN single point, 2 runs (14 atoms): 20 s (24 k-points) and 49 s (96 k-points) on 4 vCPUs (AMD EPYC).", "r²SCAN single point with band energies (14 atoms, 24 k-points, bands at 57 k-points): 31 s on 16 vCPUs (AMD EPYC).", "r²SCAN single point with band energies (14 atoms, 24 k-points, bands at 4 k-points): 23 s on 4 vCPUs (AMD EPYC).", "HSE06 single point with band energies (14 atoms, 24 k-points, bands at 3 k-points): 56 s on 16 vCPUs (AMD EPYC).", "r²SCAN+SOC single point with band energies (14 atoms, 24 k-points, with a search for the band edges over many further k-points): 34 s on 16 vCPUs (AMD EPYC).", "r²SCAN+SOC single point with independent-particle optics (14 atoms, 36 k-points, 972-point k-mesh for the optics, 166 empty bands): 58 min on 32 vCPUs (AMD EPYC).", "r²SCAN single point with independent-particle optics (14 atoms, 36 k-points, 972-point k-mesh for the optics, 83 empty bands): 5.8 min on 16 vCPUs (AMD EPYC).", "r²SCAN single point with independent-particle optics (14 atoms, 36 k-points, 83 empty bands): 14 min on 4 vCPUs (AMD EPYC).", "Together these used 34 vCPU-hours."]}}